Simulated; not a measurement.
{"series": "the O vacancy in a stack of Hf₀.₅Zr₀.₅O₂/SiO₂ on Si(001), by its depth at interface 4, the lower (001) face of Si under SiO₂", "what_changes": "its depth, and with it the local bonds and strain, and the potential of any built-in field, which in a glass is an accident of this small cell", "about": "These values are gathered from the members' own records, and the series may have further members that aren't given here. A pair of members is compared in the methods that have both. The methods disagree on it if two put it in opposite orders, each by more than any stated margin, and it's otherwise too close to tell if one is within that margin. Signs are counted likewise. A percentage is null where the mean size is within the margin. Agreement between methods doesn't show that they're right.", "quantities": [{"quantity": "the level +2/+1, in eV over the valence edge of Si", "methods_and_checks": ["Plane-wave PAW DFT, with waves that fade out about a cutoff of 510 eV and end at 561, the one k-point (¼, ¼, ¼) and 0.01 eV of Gaussian smearing. The meta-GGA r²SCAN and the screened hybrid HSE06 each relaxed all the atoms, at a fixed lattice. Each cell is a periodic stack of 200 to 350 atoms or so, and a charge's images are corrected for in a model of layered dielectrics. Each charge has the lowest form that a search found near that site with the charge kept at the defect. Where a level lies outside the stack's gap, one of its charges is only metastable, and may lie several eV over a form that gives its carrier to the bands. A layer's band edges are calculated apart, in the same functional on a k-mesh, and lined up by the potential at its inner atoms. They are the bulk material's, and lack a thin layer's confinement, though a monolayer's are those of the lone sheet. A crystal's have r²SCAN's shift from spin–orbit coupling, which nothing else has, and a glass's lie in the tails of its bands. Against 10 measured levels of dangling bonds at Si and SiC under SiO₂, HSE06 was 0.58 eV off on average (28% of the gap). That failed our check, as it did no better between like cases than predicting no change. On Si its +1/0 levels were on average 0.31 eV too low (28%), and its 0/−1 levels 0.13 eV too high (12%). On SiC those of a C adatom over a second-layer C, which may not be the measured centre, were 2.01 eV too high (62%). Against 46 measured levels of main-group defects in bulk crystals, placed in the middle of such stacks' channels, HSE06 gave a value for 43, and was 0.13 eV off on average (7% of the gap). That missed our marks, but beat predicting no change between like cases. Against 24 measured levels of transition metals placed likewise, HSE06 was 0.18 eV off on average (13% of the gap). That passed our check. Against 9 measured levels in insulators, which are less surely assigned, HSE06 gave a value for 7, and was 0.54 eV off on average (8% of the insulator's calculated gap), mostly too low. That missed our marks, but beat predicting no change between like cases. Against 36 measured valence offsets at insulators, HSE06 was 0.73 eV off on average (36% of their size), mostly too low. That missed our marks, but beat predicting no change between like cases. HSE06's isotropic hyperfine couplings were a median of 22% from 9 measured ones. That missed our marks, but beat predicting no change between like cases. No vacancy was annealed. An ionic glass can close up around an ionised one, so charge +2 may reach lower forms, which would raise its levels. In two bulk cells of amorphous IGZO, anneals gained 0.5 to 0.9 eV, though much of that may have been the glass's own ageing."], "members": [{"member": "2.6 Å into the amorphous SiO₂ from interface 3, the second interface of SiO₂ with Hf₀.₅Zr₀.₅O₂ (at O155, which was bonded to one Hf and one Si)", "HSE06": 0.31, "HISS": 0.48, "TASK": 0.06, "r²SCAN": -0.01}, {"member": "2.6 Å into the amorphous SiO₂ from interface 4, the lower (001) face of Si under SiO₂ (at O194, which was bonded to two Si)", "note": "In HSE06 these two charges are never the lowest together. In HSE06 these atoms have left their sites in the clean stack, by up to 2.3 Å: in charge +2, O109; in charge 0, O276. The energies and levels of such a charge include that rearrangement. A cell of twice the area moves HSE06's energy of charge +1 by +0.53 eV, so the values aren't converged to better than that. In HSE06's charge +2 and 0 the atoms that have moved or rebonded reach nearly or right across the cell, so that form may need its own periodic images. ", "HSE06": 1.1, "HISS": 1.25, "TASK": 0.68, "r²SCAN": 0.8}, {"member": "2.2 Å into the amorphous SiO₂ from interface 4, the lower (001) face of Si under SiO₂ (at O180, which was bonded to two Si)", "note": "In r²SCAN charge +2 lies 1.07 eV lower, by its relaxation alone, once the defect has moved to a site nearby, which isn't counted here.", "HSE06": -0.69, "HISS": -0.59, "TASK": -0.84, "r²SCAN": -1.01}, {"member": "1.3 Å into the amorphous SiO₂ from interface 4, the lower (001) face of Si under SiO₂ (at O112, which was bonded to two Si)", "note": "In HSE06 these two charges are never the lowest together.", "TASK": -0.08, "r²SCAN": -0.03}, {"member": "1.0 Å into the amorphous SiO₂ from interface 4, the lower (001) face of Si under SiO₂ (at O113, which was bonded to two Si)", "note": "In HSE06 these two charges are never the lowest together. A cell of twice the area moves HSE06's energy of charge +2 by +0.21 eV, so the values aren't converged to better than that.", "HSE06": 0.66, "HISS": 0.79, "TASK": 0.4, "r²SCAN": 0.38}]}, {"quantity": "the level +1/0, in eV over the valence edge of Si", "methods_and_checks": ["Plane-wave PAW DFT, with waves that fade out about a cutoff of 510 eV and end at 561, the one k-point (¼, ¼, ¼) and 0.01 eV of Gaussian smearing. The meta-GGA r²SCAN and the screened hybrid HSE06 each relaxed all the atoms, at a fixed lattice. Each cell is a periodic stack of 200 to 350 atoms or so, and a charge's images are corrected for in a model of layered dielectrics. Each charge has the lowest form that a search found near that site with the charge kept at the defect. Where a level lies outside the stack's gap, one of its charges is only metastable, and may lie several eV over a form that gives its carrier to the bands. A layer's band edges are calculated apart, in the same functional on a k-mesh, and lined up by the potential at its inner atoms. They are the bulk material's, and lack a thin layer's confinement, though a monolayer's are those of the lone sheet. A crystal's have r²SCAN's shift from spin–orbit coupling, which nothing else has, and a glass's lie in the tails of its bands. Against 10 measured levels of dangling bonds at Si and SiC under SiO₂, HSE06 was 0.58 eV off on average (28% of the gap). That failed our check, as it did no better between like cases than predicting no change. On Si its +1/0 levels were on average 0.31 eV too low (28%), and its 0/−1 levels 0.13 eV too high (12%). On SiC those of a C adatom over a second-layer C, which may not be the measured centre, were 2.01 eV too high (62%). Against 46 measured levels of main-group defects in bulk crystals, placed in the middle of such stacks' channels, HSE06 gave a value for 43, and was 0.13 eV off on average (7% of the gap). That missed our marks, but beat predicting no change between like cases. Against 24 measured levels of transition metals placed likewise, HSE06 was 0.18 eV off on average (13% of the gap). That passed our check. Against 9 measured levels in insulators, which are less surely assigned, HSE06 gave a value for 7, and was 0.54 eV off on average (8% of the insulator's calculated gap), mostly too low. That missed our marks, but beat predicting no change between like cases. Against 36 measured valence offsets at insulators, HSE06 was 0.73 eV off on average (36% of their size), mostly too low. That missed our marks, but beat predicting no change between like cases. HSE06's isotropic hyperfine couplings were a median of 22% from 9 measured ones. That missed our marks, but beat predicting no change between like cases. No vacancy was annealed. An ionic glass can close up around an ionised one, so charge +2 may reach lower forms, which would raise its levels. In two bulk cells of amorphous IGZO, anneals gained 0.5 to 0.9 eV, though much of that may have been the glass's own ageing."], "members": [{"member": "2.6 Å into the amorphous SiO₂ from interface 3, the second interface of SiO₂ with Hf₀.₅Zr₀.₅O₂ (at O155, which was bonded to one Hf and one Si)", "HSE06": 0.33, "HISS": 0.58, "TASK": 0.17, "r²SCAN": 0.16}, {"member": "2.6 Å into the amorphous SiO₂ from interface 4, the lower (001) face of Si under SiO₂ (at O194, which was bonded to two Si)", "note": "In HSE06 these two charges are never the lowest together. In HSE06 these atoms have left their sites in the clean stack, by up to 2.3 Å: in charge +2, O109; in charge 0, O276. The energies and levels of such a charge include that rearrangement. A cell of twice the area moves HSE06's energy of charge +1 by +0.53 eV, so the values aren't converged to better than that. In HSE06's charge +2 and 0 the atoms that have moved or rebonded reach nearly or right across the cell, so that form may need its own periodic images. ", "HSE06": -1.07, "HISS": -0.94, "TASK": -0.58, "r²SCAN": -1.18}, {"member": "2.2 Å into the amorphous SiO₂ from interface 4, the lower (001) face of Si under SiO₂ (at O180, which was bonded to two Si)", "note": "In r²SCAN charge +2 lies 1.07 eV lower, by its relaxation alone, once the defect has moved to a site nearby, which isn't counted here.", "HSE06": -0.39, "HISS": -0.13, "TASK": -0.68, "r²SCAN": -0.58}, {"member": "1.3 Å into the amorphous SiO₂ from interface 4, the lower (001) face of Si under SiO₂ (at O112, which was bonded to two Si)", "note": "In HSE06 these two charges are never the lowest together.", "HSE06": -1.0, "HISS": -0.77, "TASK": -1.35, "r²SCAN": -1.31}, {"member": "1.0 Å into the amorphous SiO₂ from interface 4, the lower (001) face of Si under SiO₂ (at O113, which was bonded to two Si)", "note": "In HSE06 these two charges are never the lowest together. A cell of twice the area moves HSE06's energy of charge +2 by +0.21 eV, so the values aren't converged to better than that.", "HSE06": -1.01, "HISS": -0.81, "TASK": -1.67, "r²SCAN": -1.36}], "agreement": {"margin": 0.05, "HISS against HSE06": {"on_each_member's_sign": {"agree": 5, "disagree": 0}, "on_each_pair's_order": {"agree": 9, "disagree": 0, "too_close_to_tell": 1}, "mean_difference": 0.214, "mean_absolute_difference_as_percent_of_the_mean_size": 28.2, "mean_absolute_difference_in_changes_between_members_as_percent_of_their_mean_size": 9.1}, "TASK against HSE06": {"on_each_member's_sign": {"agree": 5, "disagree": 0}, "on_each_pair's_order": {"agree": 6, "disagree": 3, "too_close_to_tell": 1}, "mean_difference": -0.194, "mean_absolute_difference_as_percent_of_the_mean_size": 51.3, "mean_absolute_difference_in_changes_between_members_as_percent_of_their_mean_size": 72.8}, "r²SCAN against HSE06": {"on_each_member's_sign": {"agree": 5, "disagree": 0}, "on_each_pair's_order": {"agree": 7, "disagree": 2, "too_close_to_tell": 1}, "mean_difference": -0.226, "mean_absolute_difference_as_percent_of_the_mean_size": 29.7, "mean_absolute_difference_in_changes_between_members_as_percent_of_their_mean_size": 18.1}}}, {"quantity": "the formation energy of charge +2, in eV, with atoms exchanged with their elements and the Fermi level at the valence edge of Si", "methods_and_checks": ["Plane-wave PAW DFT, with waves that fade out about a cutoff of 510 eV and end at 561, the one k-point (¼, ¼, ¼) and 0.01 eV of Gaussian smearing. The meta-GGA r²SCAN and the screened hybrid HSE06 each relaxed all the atoms, at a fixed lattice. Each cell is a periodic stack of 200 to 350 atoms or so, and a charge's images are corrected for in a model of layered dielectrics. Each charge has the lowest form that a search found near that site with the charge kept at the defect. Where a level lies outside the stack's gap, one of its charges is only metastable, and may lie several eV over a form that gives its carrier to the bands. A layer's band edges are calculated apart, in the same functional on a k-mesh, and lined up by the potential at its inner atoms. They are the bulk material's, and lack a thin layer's confinement, though a monolayer's are those of the lone sheet. A crystal's have r²SCAN's shift from spin–orbit coupling, which nothing else has, and a glass's lie in the tails of its bands. Against 10 measured levels of dangling bonds at Si and SiC under SiO₂, HSE06 was 0.58 eV off on average (28% of the gap). That failed our check, as it did no better between like cases than predicting no change. On Si its +1/0 levels were on average 0.31 eV too low (28%), and its 0/−1 levels 0.13 eV too high (12%). On SiC those of a C adatom over a second-layer C, which may not be the measured centre, were 2.01 eV too high (62%). Against 46 measured levels of main-group defects in bulk crystals, placed in the middle of such stacks' channels, HSE06 gave a value for 43, and was 0.13 eV off on average (7% of the gap). That missed our marks, but beat predicting no change between like cases. Against 24 measured levels of transition metals placed likewise, HSE06 was 0.18 eV off on average (13% of the gap). That passed our check. Against 9 measured levels in insulators, which are less surely assigned, HSE06 gave a value for 7, and was 0.54 eV off on average (8% of the insulator's calculated gap), mostly too low. That missed our marks, but beat predicting no change between like cases. Against 36 measured valence offsets at insulators, HSE06 was 0.73 eV off on average (36% of their size), mostly too low. That missed our marks, but beat predicting no change between like cases. HSE06's isotropic hyperfine couplings were a median of 22% from 9 measured ones. That missed our marks, but beat predicting no change between like cases. No vacancy was annealed. An ionic glass can close up around an ionised one, so charge +2 may reach lower forms, which would raise its levels. In two bulk cells of amorphous IGZO, anneals gained 0.5 to 0.9 eV, though much of that may have been the glass's own ageing."], "members": [{"member": "2.6 Å into the amorphous SiO₂ from interface 3, the second interface of SiO₂ with Hf₀.₅Zr₀.₅O₂ (at O155, which was bonded to one Hf and one Si)", "HSE06": 5.57, "HISS": 5.59, "r²SCAN": 6.26}, {"member": "2.6 Å into the amorphous SiO₂ from interface 4, the lower (001) face of Si under SiO₂ (at O194, which was bonded to two Si)", "note": "In HSE06 these atoms have left their sites in the clean stack, by up to 2.3 Å: in charge +2, O109; in charge 0, O276. The energies and levels of such a charge include that rearrangement. A cell of twice the area moves HSE06's energy of charge +1 by +0.53 eV, so the values aren't converged to better than that. In HSE06's charge +2 and 0 the atoms that have moved or rebonded reach nearly or right across the cell, so that form may need its own periodic images. ", "HSE06": 5.44, "HISS": 5.54, "r²SCAN": 6.1}, {"member": "2.2 Å into the amorphous SiO₂ from interface 4, the lower (001) face of Si under SiO₂ (at O180, which was bonded to two Si)", "note": "In r²SCAN charge +2 lies 1.07 eV lower, by its relaxation alone, once the defect has moved to a site nearby, which isn't counted here.", "HSE06": 6.19, "HISS": 6.22, "r²SCAN": 6.89}, {"member": "1.3 Å into the amorphous SiO₂ from interface 4, the lower (001) face of Si under SiO₂ (at O112, which was bonded to two Si)", "HSE06": 6.35, "HISS": 6.47, "r²SCAN": 7.06}, {"member": "1.0 Å into the amorphous SiO₂ from interface 4, the lower (001) face of Si under SiO₂ (at O113, which was bonded to two Si)", "note": "A cell of twice the area moves HSE06's energy of charge +2 by +0.21 eV, so the values aren't converged to better than that.", "HSE06": 5.28, "HISS": 5.35, "r²SCAN": 6.03}], "agreement": {"margin": 0.05, "all methods": {"on_each_member's_sign": {"agree": 5, "disagree": 0}, "on_each_pair's_order": {"agree": 9, "disagree": 0, "too_close_to_tell": 1}}, "HISS against HSE06": {"on_each_member's_sign": {"agree": 5, "disagree": 0}, "on_each_pair's_order": {"agree": 9, "disagree": 0, "too_close_to_tell": 1}, "mean_difference": 0.068, "mean_absolute_difference_as_percent_of_the_mean_size": 1.2, "mean_absolute_difference_in_changes_between_members_as_percent_of_their_mean_size": 9.3}, "r²SCAN against HSE06": {"on_each_member's_sign": {"agree": 5, "disagree": 0}, "on_each_pair's_order": {"agree": 10, "disagree": 0}, "mean_difference": 0.702, "mean_absolute_difference_as_percent_of_the_mean_size": 12.2, "mean_absolute_difference_in_changes_between_members_as_percent_of_their_mean_size": 6.9}}}, {"quantity": "the formation energy of charge +1, in eV, with atoms exchanged with their elements and the Fermi level at the valence edge of Si", "methods_and_checks": ["Plane-wave PAW DFT, with waves that fade out about a cutoff of 510 eV and end at 561, the one k-point (¼, ¼, ¼) and 0.01 eV of Gaussian smearing. The meta-GGA r²SCAN and the screened hybrid HSE06 each relaxed all the atoms, at a fixed lattice. Each cell is a periodic stack of 200 to 350 atoms or so, and a charge's images are corrected for in a model of layered dielectrics. Each charge has the lowest form that a search found near that site with the charge kept at the defect. Where a level lies outside the stack's gap, one of its charges is only metastable, and may lie several eV over a form that gives its carrier to the bands. A layer's band edges are calculated apart, in the same functional on a k-mesh, and lined up by the potential at its inner atoms. They are the bulk material's, and lack a thin layer's confinement, though a monolayer's are those of the lone sheet. A crystal's have r²SCAN's shift from spin–orbit coupling, which nothing else has, and a glass's lie in the tails of its bands. Against 10 measured levels of dangling bonds at Si and SiC under SiO₂, HSE06 was 0.58 eV off on average (28% of the gap). That failed our check, as it did no better between like cases than predicting no change. On Si its +1/0 levels were on average 0.31 eV too low (28%), and its 0/−1 levels 0.13 eV too high (12%). On SiC those of a C adatom over a second-layer C, which may not be the measured centre, were 2.01 eV too high (62%). Against 46 measured levels of main-group defects in bulk crystals, placed in the middle of such stacks' channels, HSE06 gave a value for 43, and was 0.13 eV off on average (7% of the gap). That missed our marks, but beat predicting no change between like cases. Against 24 measured levels of transition metals placed likewise, HSE06 was 0.18 eV off on average (13% of the gap). That passed our check. Against 9 measured levels in insulators, which are less surely assigned, HSE06 gave a value for 7, and was 0.54 eV off on average (8% of the insulator's calculated gap), mostly too low. That missed our marks, but beat predicting no change between like cases. Against 36 measured valence offsets at insulators, HSE06 was 0.73 eV off on average (36% of their size), mostly too low. That missed our marks, but beat predicting no change between like cases. HSE06's isotropic hyperfine couplings were a median of 22% from 9 measured ones. That missed our marks, but beat predicting no change between like cases. No vacancy was annealed. An ionic glass can close up around an ionised one, so charge +2 may reach lower forms, which would raise its levels. In two bulk cells of amorphous IGZO, anneals gained 0.5 to 0.9 eV, though much of that may have been the glass's own ageing."], "members": [{"member": "2.6 Å into the amorphous SiO₂ from interface 3, the second interface of SiO₂ with Hf₀.₅Zr₀.₅O₂ (at O155, which was bonded to one Hf and one Si)", "HSE06": 5.89, "HISS": 6.06, "r²SCAN": 6.25}, {"member": "2.6 Å into the amorphous SiO₂ from interface 4, the lower (001) face of Si under SiO₂ (at O194, which was bonded to two Si)", "note": "In HSE06 these atoms have left their sites in the clean stack, by up to 2.3 Å: in charge +2, O109; in charge 0, O276. The energies and levels of such a charge include that rearrangement. A cell of twice the area moves HSE06's energy of charge +1 by +0.53 eV, so the values aren't converged to better than that. In HSE06's charge +2 and 0 the atoms that have moved or rebonded reach nearly or right across the cell, so that form may need its own periodic images. ", "HSE06": 6.55, "HISS": 6.79, "r²SCAN": 6.9}, {"member": "2.2 Å into the amorphous SiO₂ from interface 4, the lower (001) face of Si under SiO₂ (at O180, which was bonded to two Si)", "note": "In r²SCAN charge +2 lies 1.07 eV lower, by its relaxation alone, once the defect has moved to a site nearby, which isn't counted here.", "HSE06": 5.5, "HISS": 5.63, "r²SCAN": 5.89}, {"member": "1.3 Å into the amorphous SiO₂ from interface 4, the lower (001) face of Si under SiO₂ (at O112, which was bonded to two Si)", "HSE06": 6.59, "HISS": 6.79, "r²SCAN": 7.04}, {"member": "1.0 Å into the amorphous SiO₂ from interface 4, the lower (001) face of Si under SiO₂ (at O113, which was bonded to two Si)", "note": "A cell of twice the area moves HSE06's energy of charge +2 by +0.21 eV, so the values aren't converged to better than that.", "HSE06": 5.94, "HISS": 6.13, "r²SCAN": 6.42}], "agreement": {"margin": 0.05, "all methods": {"on_each_member's_sign": {"agree": 5, "disagree": 0}, "on_each_pair's_order": {"agree": 8, "disagree": 0, "too_close_to_tell": 2}}, "HISS against HSE06": {"on_each_member's_sign": {"agree": 5, "disagree": 0}, "on_each_pair's_order": {"agree": 8, "disagree": 0, "too_close_to_tell": 2}, "mean_difference": 0.186, "mean_absolute_difference_as_percent_of_the_mean_size": 3.1, "mean_absolute_difference_in_changes_between_members_as_percent_of_their_mean_size": 8.8}, "r²SCAN against HSE06": {"on_each_member's_sign": {"agree": 5, "disagree": 0}, "on_each_pair's_order": {"agree": 8, "disagree": 0, "too_close_to_tell": 2}, "mean_difference": 0.406, "mean_absolute_difference_as_percent_of_the_mean_size": 6.7, "mean_absolute_difference_in_changes_between_members_as_percent_of_their_mean_size": 12.3}}}, {"quantity": "the formation energy of charge 0, in eV, with atoms exchanged with their elements", "methods_and_checks": ["Plane-wave PAW DFT, with waves that fade out about a cutoff of 510 eV and end at 561, the one k-point (¼, ¼, ¼) and 0.01 eV of Gaussian smearing. The meta-GGA r²SCAN and the screened hybrid HSE06 each relaxed all the atoms, at a fixed lattice. Each cell is a periodic stack of 200 to 350 atoms or so, and a charge's images are corrected for in a model of layered dielectrics. Each charge has the lowest form that a search found near that site with the charge kept at the defect. Where a level lies outside the stack's gap, one of its charges is only metastable, and may lie several eV over a form that gives its carrier to the bands. A layer's band edges are calculated apart, in the same functional on a k-mesh, and lined up by the potential at its inner atoms. They are the bulk material's, and lack a thin layer's confinement, though a monolayer's are those of the lone sheet. A crystal's have r²SCAN's shift from spin–orbit coupling, which nothing else has, and a glass's lie in the tails of its bands. Against 10 measured levels of dangling bonds at Si and SiC under SiO₂, HSE06 was 0.58 eV off on average (28% of the gap). That failed our check, as it did no better between like cases than predicting no change. On Si its +1/0 levels were on average 0.31 eV too low (28%), and its 0/−1 levels 0.13 eV too high (12%). On SiC those of a C adatom over a second-layer C, which may not be the measured centre, were 2.01 eV too high (62%). Against 46 measured levels of main-group defects in bulk crystals, placed in the middle of such stacks' channels, HSE06 gave a value for 43, and was 0.13 eV off on average (7% of the gap). That missed our marks, but beat predicting no change between like cases. Against 24 measured levels of transition metals placed likewise, HSE06 was 0.18 eV off on average (13% of the gap). That passed our check. Against 9 measured levels in insulators, which are less surely assigned, HSE06 gave a value for 7, and was 0.54 eV off on average (8% of the insulator's calculated gap), mostly too low. That missed our marks, but beat predicting no change between like cases. Against 36 measured valence offsets at insulators, HSE06 was 0.73 eV off on average (36% of their size), mostly too low. That missed our marks, but beat predicting no change between like cases. HSE06's isotropic hyperfine couplings were a median of 22% from 9 measured ones. That missed our marks, but beat predicting no change between like cases. No vacancy was annealed. An ionic glass can close up around an ionised one, so charge +2 may reach lower forms, which would raise its levels. In two bulk cells of amorphous IGZO, anneals gained 0.5 to 0.9 eV, though much of that may have been the glass's own ageing."], "members": [{"member": "2.6 Å into the amorphous SiO₂ from interface 3, the second interface of SiO₂ with Hf₀.₅Zr₀.₅O₂ (at O155, which was bonded to one Hf and one Si)", "HSE06": 6.22, "HISS": 6.64, "r²SCAN": 6.41}, {"member": "2.6 Å into the amorphous SiO₂ from interface 4, the lower (001) face of Si under SiO₂ (at O194, which was bonded to two Si)", "note": "In HSE06 these atoms have left their sites in the clean stack, by up to 2.3 Å: in charge +2, O109; in charge 0, O276. The energies and levels of such a charge include that rearrangement. A cell of twice the area moves HSE06's energy of charge +1 by +0.53 eV, so the values aren't converged to better than that. In HSE06's charge +2 and 0 the atoms that have moved or rebonded reach nearly or right across the cell, so that form may need its own periodic images. ", "HSE06": 5.48, "HISS": 5.85, "r²SCAN": 5.72}, {"member": "2.2 Å into the amorphous SiO₂ from interface 4, the lower (001) face of Si under SiO₂ (at O180, which was bonded to two Si)", "note": "In r²SCAN charge +2 lies 1.07 eV lower, by its relaxation alone, once the defect has moved to a site nearby, which isn't counted here.", "HSE06": 5.11, "HISS": 5.5, "r²SCAN": 5.3}, {"member": "1.3 Å into the amorphous SiO₂ from interface 4, the lower (001) face of Si under SiO₂ (at O112, which was bonded to two Si)", "HSE06": 5.6, "HISS": 6.03, "r²SCAN": 5.72}, {"member": "1.0 Å into the amorphous SiO₂ from interface 4, the lower (001) face of Si under SiO₂ (at O113, which was bonded to two Si)", "note": "A cell of twice the area moves HSE06's energy of charge +2 by +0.21 eV, so the values aren't converged to better than that.", "HSE06": 4.93, "HISS": 5.33, "r²SCAN": 5.05}, {"member": "0.2 Å into the Si from interface 4, the lower (001) face of Si under SiO₂ (at O109, which was bonded to two Si)", "HSE06": 4.51, "HISS": 4.89, "r²SCAN": 4.69}], "agreement": {"margin": 0.05, "all methods": {"on_each_member's_sign": {"agree": 6, "disagree": 0}, "on_each_pair's_order": {"agree": 14, "disagree": 0, "too_close_to_tell": 1}}, "HISS against HSE06": {"on_each_member's_sign": {"agree": 6, "disagree": 0}, "on_each_pair's_order": {"agree": 15, "disagree": 0}, "mean_difference": 0.398, "mean_absolute_difference_as_percent_of_the_mean_size": 7.5, "mean_absolute_difference_in_changes_between_members_as_percent_of_their_mean_size": 3.9}, "r²SCAN against HSE06": {"on_each_member's_sign": {"agree": 6, "disagree": 0}, "on_each_pair's_order": {"agree": 14, "disagree": 0, "too_close_to_tell": 1}, "mean_difference": 0.173, "mean_absolute_difference_as_percent_of_the_mean_size": 3.3, "mean_absolute_difference_in_changes_between_members_as_percent_of_their_mean_size": 7.5}}}, {"quantity": "the level +2/0, in eV over the valence edge of Si", "methods_and_checks": ["Plane-wave PAW DFT, with waves that fade out about a cutoff of 510 eV and end at 561, the one k-point (¼, ¼, ¼) and 0.01 eV of Gaussian smearing. The meta-GGA r²SCAN and the screened hybrid HSE06 each relaxed all the atoms, at a fixed lattice. Each cell is a periodic stack of 200 to 350 atoms or so, and a charge's images are corrected for in a model of layered dielectrics. Each charge has the lowest form that a search found near that site with the charge kept at the defect. Where a level lies outside the stack's gap, one of its charges is only metastable, and may lie several eV over a form that gives its carrier to the bands. A layer's band edges are calculated apart, in the same functional on a k-mesh, and lined up by the potential at its inner atoms. They are the bulk material's, and lack a thin layer's confinement, though a monolayer's are those of the lone sheet. A crystal's have r²SCAN's shift from spin–orbit coupling, which nothing else has, and a glass's lie in the tails of its bands. Against 10 measured levels of dangling bonds at Si and SiC under SiO₂, HSE06 was 0.58 eV off on average (28% of the gap). That failed our check, as it did no better between like cases than predicting no change. On Si its +1/0 levels were on average 0.31 eV too low (28%), and its 0/−1 levels 0.13 eV too high (12%). On SiC those of a C adatom over a second-layer C, which may not be the measured centre, were 2.01 eV too high (62%). Against 46 measured levels of main-group defects in bulk crystals, placed in the middle of such stacks' channels, HSE06 gave a value for 43, and was 0.13 eV off on average (7% of the gap). That missed our marks, but beat predicting no change between like cases. Against 24 measured levels of transition metals placed likewise, HSE06 was 0.18 eV off on average (13% of the gap). That passed our check. Against 9 measured levels in insulators, which are less surely assigned, HSE06 gave a value for 7, and was 0.54 eV off on average (8% of the insulator's calculated gap), mostly too low. That missed our marks, but beat predicting no change between like cases. Against 36 measured valence offsets at insulators, HSE06 was 0.73 eV off on average (36% of their size), mostly too low. That missed our marks, but beat predicting no change between like cases. HSE06's isotropic hyperfine couplings were a median of 22% from 9 measured ones. That missed our marks, but beat predicting no change between like cases. No vacancy was annealed. An ionic glass can close up around an ionised one, so charge +2 may reach lower forms, which would raise its levels. In two bulk cells of amorphous IGZO, anneals gained 0.5 to 0.9 eV, though much of that may have been the glass's own ageing."], "members": [{"member": "2.6 Å into the amorphous SiO₂ from interface 4, the lower (001) face of Si under SiO₂ (at O194, which was bonded to two Si)", "note": "In HSE06 these atoms have left their sites in the clean stack, by up to 2.3 Å: in charge +2, O109; in charge 0, O276. The energies and levels of such a charge include that rearrangement. A cell of twice the area moves HSE06's energy of charge +1 by +0.53 eV, so the values aren't converged to better than that. In HSE06's charge +2 and 0 the atoms that have moved or rebonded reach nearly or right across the cell, so that form may need its own periodic images. ", "HSE06": 0.02, "HISS": 0.16, "TASK": 0.05, "r²SCAN": -0.19}, {"member": "1.3 Å into the amorphous SiO₂ from interface 4, the lower (001) face of Si under SiO₂ (at O112, which was bonded to two Si)", "HSE06": -0.37, "HISS": -0.22, "TASK": -0.72, "r²SCAN": -0.67}, {"member": "1.0 Å into the amorphous SiO₂ from interface 4, the lower (001) face of Si under SiO₂ (at O113, which was bonded to two Si)", "note": "A cell of twice the area moves HSE06's energy of charge +2 by +0.21 eV, so the values aren't converged to better than that.", "HSE06": -0.17, "HISS": -0.01, "TASK": -0.64, "r²SCAN": -0.49}], "agreement": {"margin": 0.05, "HISS against HSE06": {"on_each_member's_sign": {"agree": 1, "disagree": 0, "too_close_to_tell": 2}, "on_each_pair's_order": {"agree": 3, "disagree": 0}, "mean_difference": 0.15, "mean_absolute_difference_as_percent_of_the_mean_size": 80.4, "mean_absolute_difference_in_changes_between_members_as_percent_of_their_mean_size": 5.1}, "TASK against HSE06": {"on_each_member's_sign": {"agree": 2, "disagree": 0, "too_close_to_tell": 1}, "on_each_pair's_order": {"agree": 3, "disagree": 0}, "mean_difference": -0.263, "mean_absolute_difference_as_percent_of_the_mean_size": 151.8, "mean_absolute_difference_in_changes_between_members_as_percent_of_their_mean_size": 128.2}, "r²SCAN against HSE06": {"on_each_member's_sign": {"agree": 2, "disagree": 0, "too_close_to_tell": 1}, "on_each_pair's_order": {"agree": 3, "disagree": 0}, "mean_difference": -0.277, "mean_absolute_difference_as_percent_of_the_mean_size": 148.2, "mean_absolute_difference_in_changes_between_members_as_percent_of_their_mean_size": 28.2}}}]}